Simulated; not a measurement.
{"formula": "FeSbO4", "space_group": "Cmmm", "property": "dielectric response", "method": {"name": "r²SCAN+U (U = 2.5 eV on Fe) finite displacements for the vibrations and the Born charges, by forces and Berry phases, and HSE06 perturbation theory for the electronic permittivity, at 0 K, in its magnetic order and averaged over that order's domains", "program": "dft", "known_error": "In our tests of this method on magnetic insulators in which HSE06 gave a value, most of them with a U, the electronic permittivity was typically 5% from the measured one (12 crystals, whose mean errors reached 10%), and the static one typically 7% (15, many measured at room temperature, whose mean errors reached 21%)."}, "notes": ["The indices and the reflectance, at normal incidence, hold well below the gap and above the vibrations, and the polarisability is by Clausius and Mossotti's relation. A single permittivity is a mean over directions, and the single index and the reflectance follow from the mean electronic permittivity. The principal indices are listed lowest first, and the birefringence is their spread.", "Tensors have x along a and y in the plane of a and b, and a Born tensor is that of the atom at its site's listed position, with a row for each direction of the field. An element's sites are numbered in the structure's order.", "The listed frequencies are harmonic, at Γ and transverse, with each degenerate set given once. Stability away from Γ wasn't calculated.", "The values leave out spin–orbit coupling.", "The remaining notes are on the crystal's structure and ground state.", "In our tests on oxides, the gap in r²SCAN with a U missed measured ones by 0.5 eV on average, and was about as often too wide as too narrow.", "r²SCAN+U can choose the wrong magnetic order, or give one to a crystal that really has none."], "caution": "Some of these results are doubtful; see the notes after them.", "values": {"static_permittivity": 14.8, "electronic_permittivity": 4.66, "ionic_permittivity": 10.2, "refractive_index": 2.16, "principal_refractive_indices": [2.065, 2.15, 2.255], "birefringence": 0.191, "reflectance_below_the_gap": 0.134, "electronic_polarisability_Å3_per_formula_unit": 8.75, "static_permittivity_tensor": [[14.6, 0, 0], [0, 15.7, 0], [0, 0, 14.2]], "electronic_permittivity_tensor": [[4.62, 0, 0], [0, 4.26, 0], [0, 0, 5.09]], "born_charges_e": [{"site": "Fe", "mean": 3.99, "tensor": [[3.47, 0, 0], [0, 4.06, 0], [0, 0, 4.45]]}, {"site": "Sb", "mean": 5.1, "tensor": [[5.67, 0, 0], [0, 4.15, 0], [0, 0, 5.49]]}, {"site": "O1", "mean": -2.32, "tensor": [[-3.16, 0, 0], [0, -1.29, 0], [0, 0, -2.53]]}, {"site": "O2", "mean": -2.22, "tensor": [[-1.41, 0, 0], [0, -2.82, 0], [0, 0, -2.44]]}], "infrared_active_frequencies_cm-1": [172, 246, 261, 294, 362, 410, 559, 565, 618], "permittivity_that_each_adds": [0.02, 3.08, 2.31, 0.05, 0.24, 2.9, 0.12, 0.66, 0.78], "other_optical_frequencies_cm-1": [134, 403, 411, 501, 627, 759], "highest_polar_longitudinal_frequency_cm-1": 794}, "structure": {"cell": {"a": 6.452, "b": 6.693, "c": 3.091}, "sites": [["Fe", "2a", 0, 0, 0], ["Sb", "2c", 0.5, 0, 0.5], ["O", "4h", 0.1968, 0, 0.5], ["O", "4i", 0, 0.3075, 0]], "relaxed_in": "r²SCAN+U (U = 2.5 eV on Fe)", "starting_structure": "a calculated one from the Materials Project"}, "ground_state": {"method": "r²SCAN+U", "program": "dft", "energy_above_hull_meV_per_atom": 0, "magnetic_order": "antiferromagnetic"}, "notes_on_the_results": {"notes": ["Perturbation theory here doesn't take r²SCAN with spin, so the electronic permittivity is HSE06's, on the same structure. The field's k-mesh was a little too coarse. So HSE06's response is corrected by half of the change that PBEsol+U shows from that mesh to a converged one, since HSE06's electronic permittivity changed by about that share in our tests. Uncorrected, the mean electronic permittivity is 4.58.", "Of the 10.2 that the ions add to the mean permittivity, 3.08 comes from the vibration at 246 cm⁻¹ (kinetic energy 53% Fe and 47% O), 2.90 from that at 410 cm⁻¹ (73% O and 18% Fe) and 2.31 from that at 261 cm⁻¹ (59% O and 41% Fe). The polar vibrations' mean frequency, weighted by what each adds and taken over inverse squares, is 305 cm⁻¹.", "The lowest optical vibration's kinetic energy is 100% O, and the highest one's 100% O.", "The structure's symmetry forbids piezoelectricity.", "For comparison, the crystal was relaxed again and calculated wholly in PBEsol, with a U of 3.5 eV on Fe. Its volume there is 0.5% larger. Its gap on the k-mesh is then 1.60 eV. That gives a mean electronic permittivity of 5.97 and a static one of 17.7, with the lowest vibration at 122 cm⁻¹. That relaxation, and any run in PBEsol with phonons or Berry phases, count in this record's times, but not in its values."]}, "run_times": {"this_property": ["r²SCAN+U finite-difference Γ-point phonons with their ground state (12 atoms, 120 k-points, spin-polarised): 3.0 min on 16 vCPUs (AMD EPYC).", "r²SCAN+U single point with Berry-phase polarisation, 4 runs (12 atoms, 252 k-points, spin-polarised): 22 to 44 s each on 16 vCPUs (AMD EPYC), summing to 2.1 min.", "r²SCAN+U single point with Berry-phase polarisation, 9 runs (12 atoms, 252 k-points, spin-polarised): 66 s to 6.3 min each on 4 vCPUs, summing to 27 min.", "HSE06 single point (12 atoms, 30 k-points, spin-polarised): 9 s on 16 vCPUs (AMD EPYC).", "HSE06 DFPT permittivity and Born charges with their ground state (12 atoms, 30 k-points, spin-polarised): 11 min on 16 vCPUs (AMD EPYC).", "PBEsol+U single point, 3 runs (12 atoms, spin-polarised): from 9 s (64 k-points) to 14 s (288 k-points) on 4 vCPUs, summing to 35 s.", "PBEsol+U single point with band energies, 3 runs (12 atoms, 288 k-points, spin-polarised): from 14 s to 25 s (both of those: bands at 13 k-points) on 4 vCPUs (Intel Xeon), summing to 61 s.", "PBEsol+U single point with band energies (12 atoms, 288 k-points, bands at 133 k-points, spin-polarised): 12 s on 16 vCPUs (AMD EPYC).", "PBEsol+U DFPT permittivity and Born charges with their ground state (12 atoms, 30 k-points, spin-polarised): 1.9 min on 4 vCPUs (Intel Xeon Platinum 8488C).", "PBEsol+U DFPT permittivity and Born charges with their ground state (12 atoms, 120 k-points, 480-point k-mesh for the field's response in a reduced basis, 800-point k-mesh for the sum of the electric susceptibility, spin-polarised): 3.3 min on one H100 GPU.", "PBEsol+U relaxation (12 atoms, 64 k-points, spin-polarised, 6 steps): 7 s on 4 vCPUs (AMD EPYC 9R45).", "PBEsol+U DFPT Γ-point phonons, permittivity and Born charges with their ground state (12 atoms, 120 k-points, 480-point k-mesh for the field's response in a reduced basis, 800-point k-mesh for the sum of the electric susceptibility, spin-polarised): 5.0 min on 16 vCPUs (AMD EPYC).", "Together these used 7.7 vCPU-hours and 3.3 min of an H100."]}}